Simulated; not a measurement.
{"formula": "TiCuP", "space_group": "Pnma", "property": "relaxed structure and formation energy", "method": {"name": "r²SCAN", "program": "dft", "known_error": "On compounds other than oxides and halides in our tests, it missed measured formation enthalpies by 0.06 eV per atom and volumes by 1.6% on average. Its competing phases and elements may have used any of our builds. Put on one zero, their energies agreed within 0.13 meV per atom in nine of ten, but about one magnetic run in fifty ended in another state."}, "notes": ["A learned potential took the relaxation's first steps, and DFT finished it. No distortion of lower symmetry was looked for, except any that an order of spins or orbitals brings, so the crystal may be unstable against one.", "The hull is built from a list of measured and predicted phases of these elements, in the same method. Most of those were relaxed by a learned potential and then loosely by DFT, which in a few left the potential's cell as it was.", "In our tests the cohesive energies of 22 transition metals missed by 0.4 eV per atom on average, and a compound carries its elements' errors in proportion.", "The states at the Fermi level are averaged over about 0.1 eV.", "The formation energy is relative to ω-Ti (lower in r²SCAN than its usual form), fcc Cu and black P (measured enthalpies usually start from red P or else from white P, which lies higher).", "Our list of phases has no other structure of this formula, so none was compared."], "values": {"formation_energy_eV_per_atom": -0.794, "energy_above_hull_meV_per_atom": 82, "cohesive_energy_eV_per_atom": 4.78, "band_gap_eV": 0.0, "states_at_fermi_level_per_eV_per_atom": 0.22, "unenhanced_sommerfeld_coefficient_mJ_per_K2_per_mol_of_atoms": 0.53, "density_g_per_cm3": 6.04, "volume_Å3_per_atom": 13.04, "magnetic_order": "none", "dimensions_of_bonding": 3, "is_polar": false, "nearest_neighbours_Å": {"Cu–P": 2.34, "Ti–P": 2.52}, "neighbours": {"Ti": "5 P (2 at 2.52, 1 at 2.60 and 2 at 2.62 Å), 6 Cu at 2.77 to 2.99 Å and 4 Ti (2 at 2.98 and 2 at 3.30 Å)", "Cu": "4 P (2 at 2.34 and 2 at 2.35 Å), 2 Cu at 2.61 Å and 6 Ti at 2.77 to 2.99 Å [CuP₄ tetrahedron, angles 96 to 120°]", "P": "4 Cu (2 at 2.34 and 2 at 2.35 Å) and 5 Ti (2 at 2.52, 1 at 2.60 and 2 at 2.62 Å)"}, "lowest_mixture_of_other_formulas": [{"formula": "TiP", "space_group": "P6_3/mmc", "share_of_atoms": 0.667, "formation_energy_eV_per_atom": -1.314, "structure_is_from": "the Materials Project"}, {"formula": "Cu", "share_of_atoms": 0.333}], "energy_above_that_mixture_meV_per_atom": 82}, "structure": {"cell": {"a": 6.088, "b": 3.526, "c": 7.29}, "sites": [["Ti", "4c", 0.0301, 0.25, 0.163], ["Cu", "4c", 0.1393, 0.25, 0.5626], ["P", "4c", 0.2642, 0.25, 0.8655]], "relaxed_in": "r²SCAN", "before_relaxation": {"source": "a calculated one from the Alexandria database", "space_group": "Pnma", "cell": {"a": 6.098, "b": 3.54, "c": 7.37}, "sites": [["Ti", "4c", 0.0309, 0.25, 0.1646], ["Cu", "4c", 0.1393, 0.25, 0.5615], ["P", "4c", 0.2616, 0.25, 0.8648]]}}, "notes_on_the_results": {"notes": ["Through its 5 P, Ti shares edges with 6 Ti and 6 Cu, and corners with 8 Ti (Ti–P–Ti 137 to 140°) and 8 Cu. Through its 4 P, Cu shares edges with 6 Ti and 2 Cu, and corners with 8 Ti and 8 Cu (Cu–P–Cu 97 to 131°).", "No lower state came from starting with parallel spins.", "It has no gap, as the valence and conduction bands overlap, by at least 0.46 eV."]}, "run_times": {"relaxation_and_ground_state": ["The learned potential PET-MAD, first guess at the structure, which DFT may not use (12 atoms): 16 s on 4 vCPUs (AMD EPYC).", "r²SCAN single point, 5 runs (12 atoms): from 6 s (200 k-points, light settings) to 35 s (200 k-points, spin-polarised, light settings) on 4 vCPUs, summing to 98 s.", "r²SCAN relaxation (12 atoms, 270 k-points, 5 steps): 11 s on 16 vCPUs (AMD EPYC).", "r²SCAN single point with band energies, 2 runs (12 atoms, 280 k-points): 13 s (bands at 256 k-points) and 38 s (bands at 764 k-points) on 16 vCPUs (Intel Xeon).", "r²SCAN single point with band energies, 2 runs (12 atoms, 280 k-points): 17 s (bands at 10 k-points) and 43 s (bands at 29 k-points) on 4 vCPUs (Intel Xeon).", "Together these used 28 vCPU-minutes."]}}